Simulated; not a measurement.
{"formula": "NaMgBeF5", "space_group": "C2/c", "property": "orbital make-up of the electronic states", "method": {"name": "r²SCAN, with Löwdin's projections of the states", "program": "our DFT code", "known_error": "In our tests on 61 crystals, our DFT code and VASP agreed within 0.05 eV on a centre and 1 point on a share nine times in ten, but another choice of orbitals often changes a share by 10 to 60% of itself, and typically moves a centre by 0.1 eV, or by 0.3 for an early metal's d and 0.7 for a metal's p."}, "notes": ["Our DFT code projects the states on free atoms' orbitals, made orthogonal by Löwdin's method, and our own script averages over energy, so counts and shares are approximate.", "A shell's centre is the mean energy of the middle 80% of its filled states, over all its element's atoms, and its marks are the means around their 10% and 90% points. Its count includes its share of the bonds, so a formally empty shell has one too.", "What a shell has below the lowest energy that is counted, as in the 2s bands of N, O and F, is left out, so its count can be short.", "Energies are from the valence-band top, and states are counted down to −12 eV. A shell may have gaps between its marks, so its centre is a mean and needn't be a level. Weight in a distant band can pull a mark far out, and the centre too.", "The shares of the highest filled and the lowest empty state are means over any states that are degenerate with them. Those within 0.3 eV can differ, since a flatter band nearby can outweigh that state.", "The remaining notes are on the crystal's structure and ground state.", "The gap of a halide in r²SCAN is typically 25 to 35% too narrow, by our tests."], "caution": "Some of these results are doubtful; see the notes after them.", "structure": {"cell": {"a": 6.472, "b": 8.521, "c": 7.062, "beta": 113.82}, "sites": [["Na", "4e", 0, 0.3369, 0.25], ["Mg", "4a", 0, 0, 0], ["Be", "4e", 0, 0.6819, 0.25], ["F", "4e", 0, 0.0818, 0.25], ["F", "8f", 0.1058, 0.2121, 0.6325], ["F", "8f", 0.1772, 0.4295, 0.9081]], "relaxed_in": "r²SCAN", "starting_structure": "a calculated one from the Alexandria database"}, "values": {"filled_shells": {"F 2p": {"electrons_per_atom": 5.7, "centre_eV": -1.53, "lower_mark_eV": -3.3, "upper_mark_eV": -0.3}}, "shares_within_0.3_eV_of_the_valence_band_top_percent": {"F 2p": 99, "the rest": 1}, "shares_within_0.3_eV_of_the_conduction_band_bottom_percent": {"F 2p": 1, "the rest": 99}, "shares_of_the_highest_filled_state_percent": {"F 2p": 99, "the rest": 1}, "shares_of_the_lowest_empty_state_percent": {"the rest": 100}}, "ground_state": {"method": "r²SCAN", "program": "our DFT code", "energy_above_hull_meV_per_atom": 0, "magnetic_order": "none"}, "notes_on_the_results": {"notes": ["The rest of the states lies in shells that aren't named, such as most elements' outer s, or in no orbital, as between the atoms. At the conduction-band bottom it is so large that the named shells are a poor description. Most metals' empty p shells aren't projected on, so their neighbours' counts and shares take in part of that weight."]}, "run_times": {"this_property": ["Our DFT code, r²SCAN single point with density of states (16 atoms, 100 k-points, 1,296-point k-mesh for the density of states): 16 s on 16 vCPUs (AMD EPYC)."]}}